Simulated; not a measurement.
{"fragment": "cyclo[C(CH3)(NCH3)N(CH3)SiH]", "formula": "SiC4H10N2", "face": "Ir(111)", "about": "Part of a network of reactions for the thermal atomic layer deposition of Ir on itself. The slab was cut from the crystal at rev-vdW-DF2's lattice (a = 3.859 Å), and is 11.1 Å thick, with its lowest 67% of atoms held. In rev-vdW-DF2's tests of this slab with Cl, CO and an adatom, a finer k-mesh than the energies' moved an energy of adsorption by up to 0.02 eV (1.0%), a wider cell (where the site was the same) by 0.05 eV (2.3%), and more held layers by 0.06 eV (2.9%), where the percentages are of those energies' mean size.", "method": "Plane-wave PAW DFT. rev-vdW-DF2 made the structures and vibrations, from starts that learned potentials proposed, and r²SCAN+rVV10, optB88-vdW and RPBE are single points on those structures. optB88-vdW is close kin to rev-vdW-DF2, so their agreement shows little, and RPBE has no dispersion, so it binds large fragments too weakly. A star marks what is adsorbed. Each fragment is alone in its cell on a clean face, where a film that grows is crowded and rough. Energies are electronic, with no zero-point energy unless they say so. The slab is Ir96, with its lowest 64 atoms held, in a cell of 1.03 nm² by 30 Å, with a dipole correction. Its k-mesh is 2×2 shifted for structures and 3×3 shifted for energies, which are extrapolated from a Gaussian smearing of 0.2 eV. Each energy had a search for lower electronic states. rev-vdW-DF2's also tested for a magnet, and the other methods have spin only where it found one. Free molecules and solids were relaxed in rev-vdW-DF2 too, in cells and meshes of their own, and each method has one cutoff for them and the slab. Atoms count as bonded within 1.22 times the sum of their covalent radii plus 0.1 Å, and hollows of different stacking aren't told apart. Wavenumbers are with the slab held still, so by the reduced mass the stretch of a bond to one of its atoms is too low, by up to about half where that atom is much the lighter.", "search": "The learned potential PET-MAD relaxed 112 starts, which were made by docking it at random sites. It then tried 96 changes to the lowest. Another learned potential relaxed 144 more starts. DFT relaxed 4 of the proposed structures.", "known_errors": ["Against 9 binding energies of H, O and small molecules on Ru, Rh and Ir, derived from measurements, the mean absolute error was 0.33 eV (29% of the mean size) in rev-vdW-DF2, 0.49 (43%) in r²SCAN+rVV10, 0.33 (29%) in optB88-vdW and 0.29 (25%) in RPBE. In rev-vdW-DF2, all of them were too strong. RPBE's error is mostly that of NH₃ and two alkanes, which it binds too weakly or not at all. In rev-vdW-DF2, 7 differences between them of over 0.2 eV (0.61 on average) were 25% off, and 100% had the right sign. So rev-vdW-DF2 missed our pass mark (0.2 eV and 25%, with differences under 50% off and 85% right in sign). Trends between faces are barely tested. No measured case had a halogen, a precursor or a large ligand, or was on Mo or a compound.", "A random 75 early fragments were searched again, about three times as hard and from another seed. In rev-vdW-DF2 that found a state over 0.1 eV lower (3% of a mean formation energy) in 6 of them, by at most 0.8 eV. The larger ones among them had had about 50 to 65 starts on PET-MAD, where later ones have 112."], "first_starts_that_became_something_else_on_PET-MAD": {"SiHN(C(CH3)(NCH3))(CH3)*": 36, "SiN(C(CH3)(NCH3))(CH3)* + H*": 33, "[CH3][N]1[Si]2[N]([CH3])[C]12[CH3]* + H*": 12, "cyclo[C(CH3)(NCH3)N(CH3)Si]* + H*": 10, "others": 15}, "formation_energy_eV": {"reaction": "4 CH4(g) + 2 NH3(g) + SiH4(g) → cyclo[C(CH3)(NCH3)N(CH3)SiH]* + 8 H2(g)", "rev-vdW-DF2": 1.79, "r²SCAN+rVV10": 1.99, "optB88-vdW": 1.85, "RPBE": 4.7, "range": "2.91 eV, 113% of their mean size (0.20 eV without RPBE)", "signs": "agree"}, "in_rev-vdW-DF2": {"bonded": "N to 1 Ir (×2); C to 1 Ir; Si to 3 Ir", "bonds_to_the_slab_Å": {"N5–Ir(s)": [1.97], "C6–Ir(s)": [2.27], "Si11–Ir(s)": [2.23, 2.41, 3.0], "N13–Ir(s)": [2.24]}, "own_bonds_Å": {"C1–N5": 1.45, "N5–C6": 1.4, "C6–C7": 1.53, "Si11–H12": 1.5, "C6–N13": 1.52, "Si11–N13": 1.84, "N13–C14": 1.47}, "bader_charge_e": 0.72, "bader_charges_e": {"C1": 0.34, "N5": -0.97, "C6": 0.53, "C7": 0.01, "Si11": 2.18, "N13": -1.23, "C14": 0.3}, "work_function_eV": {"clean": 5.75, "with_it": 4.27}, "d_band_centre_of_the_bonded_atoms_when_clean_eV": -2.13, "largest_move_of_a_slab_atom_Å": 0.34, "wavenumbers_cm-1": "86 96 121 147 184 196 204 232 245 261 284 312 324 381 408 458 505 560 606 647 715 751 842 998 1024 1049 1056 1057 1106 1134 1137 1225 1351 1375 1380 1398 1410 1424 1431 1436 1437 2105 2819 2920 2930 2943 2988 2995 3008 3026 3047", "poses_and_their_eV_above_it_on_the_structures_mesh": [["N to 1 Ir (×2); C to 1 Ir; Si to 3 Ir", 0.0], ["N to 2 Ir; C to 1 Ir; Si to 3 Ir; N to 1 Ir", 0.04], ["N to 2 Ir; C to 1 Ir; Si to 3 Ir; N to 1 Ir", 0.05]], "structure_Å": "C1 0.00 0.00 2.89; H2 -0.21 -0.25 3.94; H3 1.05 -0.26 2.66; H4 -0.10 1.10 2.75; N5 -0.86 -0.75 1.99; C6 -2.22 -0.95 2.23; C7 -2.76 -0.17 3.43; H8 -3.85 -0.24 3.54; H9 -2.52 0.89 3.29; H10 -2.30 -0.51 4.37; Si11 -4.32 -2.19 1.91; H12 -5.01 -2.07 3.24; N13 -2.52 -2.44 2.23; C14 -1.90 -3.24 3.29; H15 -2.19 -4.29 3.15; H16 -2.22 -2.90 4.28; H17 -0.80 -3.17 3.21; Ir(s) -0.66 -0.70 0.03; Ir(s) -3.41 -0.62 0.32; Ir(s) -4.88 -3.16 -0.02; Ir(s) -2.09 -3.09 0.12"}, "doubts": ["Some of these results are doubtful; see the notes after them."], "notes_on_the_results": {"doubts": ["In DFT 1 of its 4 starts didn't stay whole, and the lowest of those became SiHN(C(CH3)(NCH3))(CH3)*, so this minimum may be a high and short-lived one, whose energy is no guide to how strongly the face binds it."]}, "run_times": ["a search for a fragment's poses with the learned potential PET-MAD (113 atoms): 1,414 s on 16 vCPUs (AMD EPYC).", "relaxations with a learned potential, and not DFT (113 atoms): 33 s on one shared H100.", "rev-vdW-DF2 relaxation of a slab, 5 runs (96 to 113 atoms): 58 to 631 s each on 16 vCPUs (AMD EPYC, Intel Xeon).", "rev-vdW-DF2 single point on a slab, with a search for lower electronic states, 4 runs (96 to 113 atoms): 37 to 1,155 s each on 16 vCPUs (AMD EPYC, Intel Xeon).", "r²SCAN+rVV10 single point on a slab, with a search for lower electronic states, 2 runs (96 to 113 atoms): 276 to 361 s each on 16 vCPUs (AMD EPYC).", "optB88-vdW single point on a slab, with a search for lower electronic states, 2 runs (96 to 113 atoms): 70 to 99 s each on 16 vCPUs (AMD EPYC).", "RPBE single point on a slab, with a search for lower electronic states, 2 runs (96 to 113 atoms): 52 to 128 s each on 16 vCPUs (AMD EPYC, Intel Xeon).", "rev-vdW-DF2 force constants of an adsorbate by finite differences in the DFT code, 3 runs (113 atoms): 1,247 to 2,602 s each on 16 vCPUs (AMD EPYC, Intel Xeon)."]}